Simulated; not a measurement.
{"formula": "Sr4PtZr3O12", "space_group": "P-1", "property": "surface energy and band edges", "of": {"face": "(0 1 0)", "terminations": ["O, with O at 0.18 Å and SrO at 1.23 Å beneath it as cut", "O, with O at 0.14 Å and Sr2PtZrO2 at 1.30 Å beneath it as cut"]}, "method": {"name": "r²SCAN on a slab, with HSE06 for the band edges that are marked so", "program": "dft", "known_error": "In our tests on ten faces, ionisation energies were on average 0.4 eV off in HSE06 and 0.8 in r²SCAN, and up to 1.1 and 1.7 too low (MgO), and seven faces' affinities 0.3 and 0.4 eV off on average, and up to 0.9 and 1.2; the surface energy is untested."}, "notes": ["The band edges are the crystal's own, and leave out the face's states in the gap, which either side may hold.", "The slab's two sides differ, so its energy and stress are their means, and any pair of numbers is in the order of the terminations.", "The slab is bare and stoichiometric. A learned potential (PET-OMat) chose its cut and starting positions, from which r²SCAN relaxed it, with its middle held. A reconstruction may have been missed.", "The values leave out spin–orbit coupling.", "The remaining notes are on the crystal's structure and ground state.", "In our tests on compounds of Rh, Ir, Pd, Pt or Au with oxygen or a halogen, the gap in r²SCAN was typically 30 to 50% narrower than HSE06's, which may itself be too wide."], "structure": {"cell": {"a": 5.745, "b": 5.752, "c": 8.155, "alpha": 90.06, "beta": 90.01, "gamma": 90.06}, "sites": [["Sr", "2i", 0.0016, 0.4746, 0.2431], ["Sr", "2i", 0.4957, 0.9778, 0.2435], ["Pt", "1a", 0, 0, 0], ["Zr", "1b", 0, 0, 0.5], ["Zr", "1e", 0.5, 0.5, 0], ["Zr", "1h", 0.5, 0.5, 0.5], ["O", "2i", 0.0609, 0.9885, 0.7547], ["O", "2i", 0.2017, 0.7021, 0.469], ["O", "2i", 0.2253, 0.7334, 0.0307], ["O", "2i", 0.2666, 0.2256, 0.0332], ["O", "2i", 0.2982, 0.2014, 0.4678], ["O", "2i", 0.437, 0.4852, 0.7509]], "relaxed_in": "r²SCAN", "starting_structure": "a guess, made by putting other elements into another crystal's structure, and relaxing or resizing it with learned potentials", "slab": {"atoms": 60, "thickness_A": 17.3, "surface_cell": {"a": 5.74, "b": 8.16, "gamma": 90.0}}}, "values": {"mean_surface_energy_J_per_m2": 1.46, "ionisation_energy_eV": [5.7, 5.51], "electron_affinity_eV": [3.58, 3.4], "ionisation_energy_hse06_eV": [6.57, 6.31], "electron_affinity_hse06_eV": [3.16, 2.89], "filled_surface_states_above_valence_top_eV": 0.36, "empty_surface_states_below_conduction_bottom_eV": 0.91, "mean_tensile_surface_stress_averaged_over_directions_N_per_m": 0.8, "outer_atoms_move_out_from_slab_middle_A": [{"O": -0.4}, {"O": -0.28}]}, "ground_state": {"method": "r²SCAN", "program": "dft", "energy_above_hull_meV_per_atom": 0, "magnetic_order": "none"}, "notes_on_the_results": {"notes": ["The cut breaks 17.1 Sr–O (2.69 to 3.11 Å), 6.4 Zr–O (2.08 to 2.09 Å) and 2.1 Pt–O (2.02 Å) bonds per nm², besides 2.1 Sr–O (3.21 Å) contacts, for the two new faces together."]}, "run_times": {"this_property": ["The learned potential PET-OMat, first guess at the structure, which DFT may not use (20 atoms): 9 s on 4 vCPUs (Intel Xeon).", "The learned potential PET-OMat, screening and relaxations of candidate slabs, 3 runs (at most 128 atoms): from 1.8 min (1 face) to 14 min (15 faces) on 16 vCPUs (AMD EPYC), summing to 19 min.", "r²SCAN single point, 20 runs: from 7 s (20 atoms, 60 k-points) to 2.9 min (60 atoms, 70 k-points, cell with vacuum) on 16 vCPUs, summing to 15 min.", "r²SCAN single point (20 atoms, 48 k-points): 21 s on 4 vCPUs (AMD EPYC).", "r²SCAN relaxation in a fixed cell, 6 runs (cell with vacuum): from 27 s (40 atoms, 9 k-points, 7 steps) to 65 s (60 atoms, 12 k-points, 9 steps) on 16 vCPUs (AMD EPYC), summing to 3.9 min.", "r²SCAN single point with band energies, 3 runs (60 atoms, cell with vacuum): from 94 s (16 k-points, bands at 38 k-points) to 2.2 min (20 k-points, bands at 29 k-points) on 16 vCPUs, summing to 5.6 min.", "r²SCAN single point with band energies, 2 runs (20 atoms, bands at 1 k-point): 13 s (36 k-points) and 19 s (32 k-points) on 4 vCPUs (AMD EPYC).", "HSE06 single point with band energies (20 atoms, 32 k-points, bands at 1 k-point): 55 s on 16 vCPUs (AMD EPYC).", "HSE06 single point, 3 runs (40 atoms, cell with vacuum): from 45 s (9 k-points) to 85 s (6 k-points) on 16 vCPUs (AMD EPYC), summing to 3.5 min.", "Together these used 13 vCPU-hours.", "These runs were for 3 cuts of its faces together."]}}